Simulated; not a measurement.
{"step": "SiHF* → SiF* + H*", "face": "NiSi(010)", "about": "Part of a network of reactions for the thermal atomic layer deposition of NiSi on itself. The slab was cut from the crystal at rev-vdW-DF2's lattice (a = 5.156, b = 3.364, c = 5.600 Å), and is 6.7 Å thick, with its lowest 40% of atoms held and Ni and Si outermost. In rev-vdW-DF2 its surface energy is 16% above that of the lowest face that was tried, (111), at chemical potentials midway between those of the film's equilibria with its two neighbouring solids. In rev-vdW-DF2's tests of this slab with Cl, CO and an adatom, a finer k-mesh than the energies' moved an energy of adsorption by up to 0.01 eV (0.9%), a wider cell (where the site was the same) by 0.05 eV (3.9%), and more held layers by 0.03 eV (2.3%), where the percentages are of those energies' mean size. Large adsorbates in the wide cell also shift the top atoms sideways, by up to 0.5 Å, which those tests don't cover. ", "method": "Plane-wave PAW DFT in our DFT code. rev-vdW-DF2 made the structures and vibrations, from starts that learned potentials proposed, and r²SCAN+rVV10, optB88-vdW and RPBE are single points on those structures. optB88-vdW is close kin to rev-vdW-DF2, so their agreement shows little, and RPBE has no dispersion, so it binds large fragments too weakly. A star marks what is adsorbed. Each fragment is alone in its cell on a clean face, where a film that grows is crowded and rough. Energies are electronic, with no zero-point energy unless they say so. The slab is Ni40Si40, with its lowest 32 atoms held, in a cell of 1.16 nm² by 22.5 Å, with a dipole correction. Its k-mesh is 2×2 shifted for structures and 3×3 shifted for energies, which are extrapolated from a Gaussian smearing of 0.2 eV. Each energy had a search for lower electronic states. rev-vdW-DF2's also tested for a magnet, and the other methods have spin only where it found one. Wavenumbers are with the slab held still, so by the reduced mass the stretch of a bond to one of its atoms is too low, by up to about half where that atom is much the lighter. Reactants and products are each at their lowest found, and apart, from runs that aren't among those timed here. Atoms count as bonded within 1.22 times the sum of their covalent radii plus 0.1 Å, and hollows of different stacking aren't told apart.", "search": "The learned potential PET-MAD began 18 scans and 40 guesses with the bonds half made, and refined the lowest, which it also tried at 24 other places. Another learned potential climbed from 32 copies of the lowest tops. DFT tried 4 of the lowest paths, and a lower one may exist. Moves between sites and conformers are taken to be faster than the step. One calculator jumped between all these structures, which is the likely cause of any warning on its trajectory's energy.", "known_errors": ["Against 15 barriers of small molecules on Ru, Rh, Ir and NiAl, derived from measurements (three are those of functionals that match molecular beams, one of them RPBE), the mean absolute error was 0.41 eV (46% of the mean size) in rev-vdW-DF2, 0.50 (55%) in r²SCAN+rVV10, 0.35 (39%) in optB88-vdW and 0.16 (18%) in RPBE. On average rev-vdW-DF2 put the 7 from the gas 0.56 eV (77%) too low, the 5 splittings on the surface 0.29 eV (31%) too low and the 3 recombinations 0.28 eV (22%) too high. In rev-vdW-DF2, 29 differences between them of over 0.2 eV (0.87 on average) were 58% off, and 86% had the right sign. So rev-vdW-DF2 missed our pass mark (0.2 eV and 25%, with differences under 50% off and 85% right in sign). RPBE met it. Trends between faces are barely tested. No measured case had a halogen, a precursor or a large ligand, or was on Mo or a silicide.", "A random 162 steps were searched again on PET-MAD alone, about three times as hard and from another seed. In rev-vdW-DF2 its top was over 0.1 eV lower (about 14% of a typical barrier) in 24, and that much higher in 11. Only 10 of the lower ones were converged saddles that lead to the products, and those were at most 0.5 eV lower.", "As a test of the program alone, VASP made r²SCAN+rVV10 single points on the same structures for 1099 steps of smaller fragments without spin. Its barriers differed from our DFT code's by a mean 0.004 eV (0.6% of their mean size), and by at most 0.03."], "outcome": "The top is a saddle that was converged on DFT's forces, with a negative curvature along its mode. DFT relaxations from its two sides gave the structures before and after it. Those could stop at 0.05 eV/Å, so either may be a shelf and no true minimum.", "top_above_the_reactants_eV": {"rev-vdW-DF2": 0.33, "r²SCAN+rVV10": 0.49, "optB88-vdW": 0.37, "RPBE": 0.33, "range": "0.16 eV, 42% of their mean size (0.16 eV without RPBE)"}, "reaction_energy_eV": {"rev-vdW-DF2": -0.3, "r²SCAN+rVV10": -0.27, "optB88-vdW": -0.3, "RPBE": -0.31, "range": "0.04 eV, 14% of their mean size (0.03 eV without RPBE)", "signs": "agree"}, "rates": {"about": "By transition-state theory, at kT/h over the highest in free energy of the top and the two sides, with no tunnelling, diffusion or count of equivalent paths. Where two fragments meet, a constant is per site, and is to be multiplied by both coverages. The adsorbate's atoms vibrate harmonically on a rigid slab, with imaginary modes and those under 50 cm⁻¹ raised to that, which understates the entropy of what is loosely bound.", "°C": [200, 300, 400], "forward": {"rev-vdW-DF2_zero_point_change_to_the_top_eV": -0.07, "rev-vdW-DF2_prefactor_over_the_top_at_300_°C_per_s": "1.3e+13", "log10_rate_constant_per_s": {"rev-vdW-DF2": [10.3, 10.9, 11.3], "r²SCAN+rVV10": [8.6, 9.5, 10.1], "optB88-vdW": [9.9, 10.5, 11.0], "RPBE": [10.3, 10.8, 11.3], "range": [1.7, 1.4, 1.2], "range_without_RPBE": [1.7, 1.4, 1.2]}}, "backward": {"rev-vdW-DF2_zero_point_change_to_the_top_eV": -0.06, "rev-vdW-DF2_prefactor_over_the_top_at_300_°C_per_s": "9.7e+12", "log10_rate_constant_per_s": {"rev-vdW-DF2": [6.8, 7.9, 8.7], "r²SCAN+rVV10": [5.5, 6.9, 7.8], "optB88-vdW": [6.4, 7.6, 8.5], "RPBE": [6.7, 7.8, 8.6], "range": [1.3, 1.0, 0.9], "range_without_RPBE": [1.3, 1.0, 0.9]}}}, "in_rev-vdW-DF2": {"apart": {"SiHF*": "Si to 1 Ni and 2 Si; H to 1 Ni", "SiF*": "Si to 2 Ni and 2 Si", "H*": "H to 1 Si"}, "along_the_path": {"before": {"eV_against_the_top_on_the_structures_mesh": -0.12, "parting_Si2–H3_Å": 1.74, "bonded": "Si to 2 Ni and 2 Si; H to 1 Ni"}, "top": {"eV_against_the_top_on_the_structures_mesh": 0.0, "parting_Si2–H3_Å": 2.5, "bonded": "Si to 2 Ni and 2 Si; H to 1 Ni"}, "after": {"eV_against_the_top_on_the_structures_mesh": -0.2, "parting_Si2–H3_Å": 3.3, "bonded": "Si to 2 Ni and 2 Si; H to 2 Ni"}}, "at_the_top": {"bonds_to_the_slab_Å": {"Si2–Ni(s)": [2.26, 2.55], "Si2–Si(s)": [2.42, 2.48], "H3–Ni(s)": [1.5]}, "own_bonds_Å": {"F1–Si2": 1.61}, "bader_charge_e": 0.05, "bader_charges_e": {"F1": -0.86, "Si2": 1.05, "H3": -0.14}, "work_function_eV": {"clean": 5.01, "with_it": 5.2}, "d_band_centre_of_the_bonded_atoms_when_clean_eV": -1.77, "largest_move_of_a_slab_atom_Å": 0.21, "wavenumbers_cm-1": "318i 100 128 210 235 294 324 829 1810", "structure_Å": "F1 0.00 0.00 2.90; Si2 -0.08 -0.12 1.29; H3 1.43 -2.11 1.49; Si(s) -0.31 2.02 0.05; Si(s) -2.15 -0.51 0.10; Ni(s) 1.23 -1.54 0.11; Ni(s) 1.82 1.00 -0.01"}}, "run_times": ["a search for a fragment's poses with the learned potential PET-MAD (83 atoms): 143 s on 16 vCPUs (AMD EPYC).", "a search for a step's saddles with the learned potential PET-MAD (83 atoms): 1,011 s on 16 vCPUs (Intel Xeon).", "rev-vdW-DF2 search for a saddle and its ends in our DFT code, with the learned potential PET-MAD choosing the steps, 2 runs (83 atoms): 468 to 1,161 s each on 16 vCPUs (AMD EPYC, Intel Xeon).", "rev-vdW-DF2 relaxation of a slab in our DFT code (80 atoms): 40 s on 16 vCPUs (Intel Xeon).", "rev-vdW-DF2 single point on a slab in our DFT code, with a search for lower electronic states, 3 runs (80 to 83 atoms): 25 to 1,024 s each on 16 vCPUs (AMD EPYC, Intel Xeon).", "r²SCAN+rVV10 single point on a slab in our DFT code, with a search for lower electronic states, 2 runs (80 to 83 atoms): 243 to 248 s each on 16 vCPUs (Intel Xeon).", "optB88-vdW single point on a slab in our DFT code, with a search for lower electronic states, 2 runs (80 to 83 atoms): 39 to 48 s each on 16 vCPUs (AMD EPYC, Intel Xeon).", "RPBE single point on a slab in our DFT code, with a search for lower electronic states, 2 runs (80 to 83 atoms): 28 to 125 s each on 16 vCPUs (AMD EPYC, Intel Xeon).", "searches for saddles and their ends with a learned potential, and not DFT (83 atoms): 17 s on one shared H100.", "rev-vdW-DF2 force constants of an adsorbate by finite differences in our DFT code (83 atoms): 249 s on 16 vCPUs (AMD EPYC)."]}